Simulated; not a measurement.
{"formula": "Rh5Al2As", "space_group": "Pbam", "property": "Bader charges", "method": {"name": "r²SCAN, with Bader's analysis of the density", "program": "our DFT code", "known_error": "In our tests on over 100 crystals, our DFT code's and VASP's mean charges of an element differed by 0.01 e in the median, and by about 0.3 e at most, in perchlorates, where our DFT code's match a calculation with all the electrons."}, "notes": ["Sites are numbered by element in the order of the structure's list, and are given only where an element's atoms differ by 0.05 e or more.", "A Bader charge is not an oxidation state: in a salt it's usually smaller, and in an alloy it also counts how the atoms share the space.", "Our own script averages the atoms' charges, and gives any maximum of the density on a bond between two like atoms of a non-metal or metalloid to those atoms.", "Electrons between the atoms, as in an electride, count as an atom's unless the density has a maximum there."], "values": {"mean_charges_e": {"Rh": -0.85, "Al": 2.03, "As": 0.2}, "charges_of_unlike_sites_e": {"Rh1": -0.93, "Rh2": -0.8, "Rh3": -0.87}, "mean_basin_volumes_Å3": {"Rh": 17.2, "Al": 5.4, "As": 12.7}}, "structure": {"cell": {"a": 5.365, "b": 10.124, "c": 4.038}, "sites": [["Rh", "2a", 0, 0, 0], ["Rh", "4g", 0.1327, 0.2738, 0], ["Rh", "4h", 0.1681, 0.6051, 0.5], ["Al", "4h", 0.1216, 0.8532, 0.5], ["As", "2c", 0, 0.5, 0]], "relaxed_in": "r²SCAN", "starting_structure": "a calculated one, made by putting other elements into a structure from the Materials Project or the Crystallography Open Database and relaxing it with the learned potential PET-OMat"}, "ground_state": {"method": "r²SCAN", "program": "our DFT code", "energy_above_hull_meV_per_atom": 47, "magnetic_order": "none"}, "run_times": {"this_property": ["Our DFT code, r²SCAN single point with Bader charges (16 atoms, 400 k-points): 22 s on 16 vCPUs (AMD EPYC)."]}}